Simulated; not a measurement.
{"formula": "Cu2MgGeSe4", "space_group": "I-42m", "property": "infrared spectrum", "method": {"name": "r²SCAN, from the harmonic vibrations at Γ and the Born charges", "program": "dft", "known_error": "In our tests of r²SCAN on 200 measured infrared and Raman lines of 41 crystals, half of the frequencies were within 1.6% and nine in ten within 7%, soft ones worst, but no intensity was compared with a measurement."}, "notes": ["By symmetry, the optical modes are 2A1 + 2B1, seen in Raman spectra alone; 4B2 + 6E, seen in both Raman and infrared spectra; and A2, seen in neither.", "Only a few kinds of bond are examined in naming a mode's motion, so it may also stretch others.", "The lines are at their harmonic, transverse frequencies. Stability away from Γ wasn't calculated. Intensities are areas, averaged over directions and for a mole of the formula as it's written. A relative one has the largest as 100, and is null where symmetry forbids the line. Brackets give the direction of the field that is absorbed. Only the main shares of the kinetic energy are given.", "The remaining notes are on the crystal's structure and ground state.", "r²SCAN puts Cu's and Ag's filled d levels too high, so such a compound's gap is typically 0.6 to 1.1 eV too narrow, and can close."], "values": {"infrared_active_lines": 10, "strongest_line_cm-1": 267, "its_intensity_km_per_mol": 499, "total_intensity_km_per_mol": 1344, "highest_polar_longitudinal_frequency_cm-1": 303, "lines": [{"frequency_cm-1": 60, "symmetry": "E (⊥ c)", "relative_intensity": 0, "raman_active": true, "kinetic_energy": "Se 51%, Cu 32%"}, {"frequency_cm-1": 68, "symmetry": "B1", "relative_intensity": null, "raman_active": true, "kinetic_energy": "Cu 76%, Se 24%"}, {"frequency_cm-1": 92, "symmetry": "E (⊥ c)", "relative_intensity": 0, "raman_active": true, "kinetic_energy": "Cu 49%, Se 37%"}, {"frequency_cm-1": 105, "symmetry": "B2 (∥ c)", "relative_intensity": 0, "raman_active": true, "kinetic_energy": "Se 55%, Mg 22%, Ge 22%"}, {"frequency_cm-1": 146, "symmetry": "B2 (∥ c)", "relative_intensity": 6, "raman_active": true, "kinetic_energy": "Cu 76%, Se 20%", "motion": "stretches Cu–Se"}, {"frequency_cm-1": 166, "symmetry": "E (⊥ c)", "relative_intensity": 0, "raman_active": true, "kinetic_energy": "Cu 53%, Se 37%", "motion": "stretches Cu–Se"}, {"frequency_cm-1": 172, "symmetry": "A1", "relative_intensity": null, "raman_active": true, "kinetic_energy": "Se 100%"}, {"frequency_cm-1": 173, "symmetry": "A2", "relative_intensity": null, "raman_active": false, "kinetic_energy": "Se 100%", "motion": "stretches Cu–Se"}, {"frequency_cm-1": 187, "symmetry": "E (⊥ c)", "relative_intensity": 28, "raman_active": true, "kinetic_energy": "Se 56%, Cu 43%", "motion": "stretches Cu–Se"}, {"frequency_cm-1": 191, "symmetry": "A1", "relative_intensity": null, "raman_active": true, "kinetic_energy": "Se 100%"}, {"frequency_cm-1": 204, "symmetry": "B1", "relative_intensity": null, "raman_active": true, "kinetic_energy": "Se 76%, Cu 24%", "motion": "stretches Cu–Se"}, {"frequency_cm-1": 251, "symmetry": "E (⊥ c)", "relative_intensity": 67, "raman_active": true, "kinetic_energy": "Ge 56%, Se 44%", "motion": "stretches Ge–Se"}, {"frequency_cm-1": 257, "symmetry": "B2 (∥ c)", "relative_intensity": 16, "raman_active": true, "kinetic_energy": "Se 47%, Ge 45%", "motion": "stretches Ge–Se"}, {"frequency_cm-1": 267, "symmetry": "E (⊥ c)", "relative_intensity": 100, "raman_active": true, "kinetic_energy": "Mg 81%, Se 17%"}, {"frequency_cm-1": 290, "symmetry": "B2 (∥ c)", "relative_intensity": 52, "raman_active": true, "kinetic_energy": "Mg 64%, Se 20%, Ge 16%"}]}, "structure": {"cell": {"a": 5.72, "c": 11.06}, "sites": [["Cu", "4d", 0, 0.5, 0.25], ["Mg", "2a", 0, 0, 0], ["Ge", "2b", 0, 0, 0.5], ["Se", "8i", 0.2357, 0.2357, 0.3678]], "relaxed_in": "r²SCAN", "starting_structure": "a calculated one, made by putting other elements into a structure from the Materials Project or the Crystallography Open Database and relaxing it with the learned potential PET-OMat"}, "ground_state": {"method": "r²SCAN", "program": "dft", "energy_above_hull_meV_per_atom": 18, "magnetic_order": "none"}, "notes_on_the_results": {"notes": ["The Born charges, as means over directions and each element's atoms, are 0.89 for Cu, 2.10 for Mg, 2.61 for Ge and −1.62 for Se. A line's dipole needn't follow from the mean Born charges, since their principal values run from 1.55 to 2.38 for Mg and from −2.23 to −1.13 for Se."]}, "run_times": {"this_property": ["r²SCAN DFPT Γ-point phonons, permittivity and Born charges with their ground state (8 atoms, 200 k-points, further k-points of its own for the field's response): 68 s on 16 vCPUs (AMD EPYC)."]}}